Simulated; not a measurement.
{"fragment": "MeCpH", "formula": "C6H8", "abbreviations": {"MeCpH": "1-methylcyclopentadiene, C6H8"}, "face": "HfN(100)", "about": "Part of a network of reactions for the thermal atomic layer deposition of HfN on itself. The slab was cut from the crystal at rev-vdW-DF2's lattice (a = 4.529 Å), and is 6.9 Å thick, with its lowest 50% of atoms held and Hf and N outermost. In rev-vdW-DF2 it had the lowest surface energy of 6 endings with the film's own formula, of 6 low-index faces that aren't polar, each in its smallest cell. In rev-vdW-DF2's tests of this slab with Cl, CO and an adatom, a finer k-mesh than the energies' moved an energy of adsorption by up to 0.02 eV (1.1%), a wider cell (where the site was the same) by 0.01 eV (0.6%), and more held layers by 0.07 eV (3.0%), where the percentages are of those energies' mean size. Its low work function can bring the program's warning of density in the vacuum, but 7.5 Å more vacuum moved the energies of NH₃, NH₂ and Br by at most 0.001 eV (0.1% of their binding). Vibrations are taken on a rigid slab, so by the reduced mass the stretch of a bond to one of its N, other than H's, can be a quarter or more too low.", "method": "Plane-wave PAW DFT. rev-vdW-DF2 made the structures and vibrations, from starts that learned potentials proposed, and r²SCAN+rVV10, optB88-vdW and RPBE are single points on those structures. optB88-vdW is close kin to rev-vdW-DF2, so their agreement shows little, and RPBE has no dispersion, so it binds large fragments too weakly. A star marks what is adsorbed. Each fragment is alone in its cell on a clean face, where a film that grows is crowded and rough. Energies are electronic, with no zero-point energy unless they say so. The slab is Hf40N40, with its lowest 40 atoms held, in a cell of 1.03 nm² by 25 Å, with a dipole correction. Its k-mesh is 2×2 shifted for structures and 3×3 for energies, which are extrapolated from a Gaussian smearing of 0.2 eV. Each energy had a search for lower electronic states. rev-vdW-DF2's also tested for a magnet, and the other methods have spin only where it found one. Free molecules and solids were relaxed in rev-vdW-DF2 too, in cells and meshes of their own, and each method has one cutoff for them and the slab. Atoms count as bonded within 1.22 times the sum of their covalent radii plus 0.1 Å, and hollows of different stacking aren't told apart. Wavenumbers are with the slab held still, so by the reduced mass the stretch of a bond to one of its atoms is too low, by up to about half where that atom is much the lighter.", "search": "The learned potential PET-MAD relaxed 112 starts, which were made by docking it at random sites. It then tried 96 changes to the lowest. Another learned potential relaxed 144 more starts. DFT relaxed 5 of the proposed structures.", "known_errors": ["Against 9 binding energies of H, O and small molecules on Ru, Rh and Ir, derived from measurements, the mean absolute error was 0.33 eV (29% of the mean size) in rev-vdW-DF2, 0.49 (43%) in r²SCAN+rVV10, 0.33 (29%) in optB88-vdW and 0.29 (25%) in RPBE. In rev-vdW-DF2, all of them were too strong. RPBE's error is mostly that of NH₃ and two alkanes, which it binds too weakly or not at all. In rev-vdW-DF2, 7 differences between them of over 0.2 eV (0.61 on average) were 25% off, and 100% had the right sign. So rev-vdW-DF2 missed our pass mark (0.2 eV and 25%, with differences under 50% off and 85% right in sign). Trends between faces are barely tested. No measured case had a halogen, a precursor or a large ligand, or was on Mo or a compound.", "A random 75 early fragments were searched again, about three times as hard and from another seed. In rev-vdW-DF2 that found a state over 0.1 eV lower (3% of a mean formation energy) in 6 of them, by at most 0.8 eV. The larger ones among them had had about 50 to 65 starts on PET-MAD, where later ones have 112."], "first_starts_that_became_something_else_on_PET-MAD": {"CH3C(CH)CH2CHCH*": 2}, "adsorption_energy_eV": {"reaction": "MeCpH(g) → MeCpH*", "rev-vdW-DF2": -1.66, "r²SCAN+rVV10": -2.18, "optB88-vdW": -1.88, "RPBE": -0.41, "range": "1.77 eV, 115% of their mean size (0.52 eV without RPBE)", "signs": "agree"}, "formation_energy_eV": {"reaction": "6 CH4(g) → MeCpH* + 8 H2(g)", "rev-vdW-DF2": 4.81, "r²SCAN+rVV10": 5.13, "optB88-vdW": 4.57, "RPBE": 6.72, "range": "2.15 eV, 41% of their mean size (0.56 eV without RPBE)", "signs": "agree"}, "desorption": {"about": "Whole, by detailed balance with an ideal gas, assuming that every collision sticks with no barrier, on 15 sites a nm². It may react sooner. The adsorbate's atoms vibrate harmonically on a rigid slab, with imaginary modes and those under 50 cm⁻¹ raised to that, which understates the entropy of what is loosely bound.", "°C": [200, 300, 400], "rev-vdW-DF2_zero_point_change_on_adsorbing_eV": -0.04, "free_energy_of_adsorption_at_10_Pa_eV": {"rev-vdW-DF2": [-0.3, -0.01, 0.27], "r²SCAN+rVV10": [-0.83, -0.54, -0.26], "optB88-vdW": [-0.52, -0.23, 0.05]}, "log10_rate_constant_per_s": {"rev-vdW-DF2": [0.7, 3.8, 5.9], "r²SCAN+rVV10": [-4.9, -0.8, 2.0], "optB88-vdW": [-1.6, 1.9, 4.2], "range": [5.6, 4.6, 3.9]}, "unbound_at_this_structure_or_too_weakly_bound_for_a_rate_in": ["RPBE"]}, "in_rev-vdW-DF2": {"bonded": "C to 1 Hf (×4); H to 1 Hf", "bonds_to_the_slab_Å": {"C5–Hf(s)": [2.4], "C6–Hf(s)": [2.74], "C8–Hf(s)": [2.73], "C10–Hf(s)": [2.4], "H14–Hf(s)": [2.23]}, "own_bonds_Å": {"C1–C5": 1.53, "C5–C6": 1.49, "C6–C8": 1.38, "C8–C10": 1.49, "C5–C12": 1.57, "C10–C12": 1.56}, "bader_charge_e": -1.2, "bader_charges_e": {"C1": 0.01, "C5": -0.3, "C6": -0.17, "C8": -0.16, "C10": -0.34, "C12": 0.04}, "work_function_eV": {"clean": 2.87, "with_it": 3.26}, "d_band_centre_of_the_bonded_atoms_when_clean_eV": 1.44, "largest_move_of_a_slab_atom_Å": 0.24, "wavenumbers_cm-1": "69 106 119 161 219 234 276 300 357 449 547 605 731 743 769 837 863 869 917 948 969 1007 1036 1052 1092 1114 1197 1230 1310 1347 1422 1438 1458 1474 2612 2814 2845 2901 2924 2955 3036 3059", "poses_and_their_eV_above_it_on_the_structures_mesh": [["C to 1 Hf (×4); H to 1 Hf", 0.0], ["C to 1 Hf (×3); C to 2 Hf", 0.28]], "structure_Å": "C1 0.00 0.00 3.31; H2 -0.82 -0.73 3.17; H3 0.35 -0.11 4.36; H4 -0.44 1.01 3.22; C5 1.13 -0.23 2.30; C6 2.26 0.74 2.43; H7 2.10 1.81 2.61; C8 3.49 0.13 2.44; H9 4.43 0.67 2.62; C10 3.42 -1.34 2.29; H11 4.05 -1.86 3.04; C12 1.89 -1.57 2.56; H13 1.74 -1.87 3.63; H14 1.45 -2.48 2.05; Hf(s) 0.29 0.16 0.09; Hf(s) 3.28 1.21 -0.06; Hf(s) 4.24 -1.82 0.09; Hf(s) 1.24 -2.87 -0.14"}, "run_times": ["a search for a fragment's poses with the learned potential PET-MAD (94 atoms): 864 s on 16 vCPUs (Intel Xeon).", "relaxations with a learned potential, and not DFT (94 atoms): 19 s on one shared H100.", "rev-vdW-DF2 relaxation of a slab, 6 runs (80 to 94 atoms): 41 to 647 s each on 16 vCPUs (AMD EPYC, Intel Xeon).", "rev-vdW-DF2 single point on a slab, with a search for lower electronic states, 3 runs (80 to 94 atoms): 50 to 641 s each on 16 vCPUs (AMD EPYC, Intel Xeon).", "r²SCAN+rVV10 single point on a slab, with a search for lower electronic states, 2 runs (80 to 94 atoms): 185 to 380 s each on 16 vCPUs (AMD EPYC, Intel Xeon).", "optB88-vdW single point on a slab, with a search for lower electronic states, 2 runs (80 to 94 atoms): 68 to 112 s each on 16 vCPUs (AMD EPYC, Intel Xeon).", "RPBE single point on a slab, with a search for lower electronic states, 2 runs (80 to 94 atoms): 60 to 224 s each on 16 vCPUs (AMD EPYC, Intel Xeon).", "rev-vdW-DF2 force constants of an adsorbate by finite differences in the DFT code, 3 runs (94 atoms): 661 to 845 s each on 16 vCPUs (AMD EPYC, Intel Xeon)."]}